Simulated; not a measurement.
{"formula": "Sc3Ru3Ge2As", "space_group": "P-62m", "property": "band gap", "method": {"name": "HSE06, without phonons or spin–orbit coupling", "program": "dft", "known_error": "In our tests HSE06 closed several narrow gaps, of up to 0.3 eV, and an optical one of 0.75 eV. A zero can also be false where the real crystal has a lower symmetry."}, "values": {"band_gap_eV": 0.0}, "structure": {"cell": {"a": 6.863, "c": 3.574}, "sites": [["Sc", "3f", 0.405, 0, 0], ["Ru", "3g", 0.7538, 0, 0.5], ["Ge", "2d", "1/3", "2/3", 0.5], ["As", "1a", 0, 0, 0]], "relaxed_in": "r²SCAN", "starting_structure": "a calculated one from the Open Quantum Materials Database"}, "ground_state": {"method": "r²SCAN", "program": "dft", "energy_above_hull_meV_per_atom": 76, "band_gap_eV": 0.0, "magnetic_order": "none"}, "run_times": {"this_property": ["HSE06 single point with band energies (9 atoms, 128 k-points, bands at 6 k-points): 56 s on 16 vCPUs (AMD EPYC)."]}}